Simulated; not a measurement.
{"formula": "LaScPt", "space_group": "P4/nmm", "property": "plasma frequency and Fermi velocity", "method": {"name": "r²SCAN", "program": "The DFT code and BoltzTraP2 26.3.1", "known_error": "In our tests on 28 metals, its plasma frequencies missed the measured ones by 13% in the median and were mostly too high, most of all in the magnets Fe and FeSn, at 1.7 and 2.6 times the measured."}, "notes": ["BoltzTraP2 interpolated the bands from 372 irreducible k-points. The sums over the Fermi surface are at 300 K, without spin–orbit coupling. The plasma frequency is Drude's, unscreened. All electrons are taken to have one mean free path λ, which isn't calculated. Correlations that make electrons heavier are left out."], "values": {"plasma_frequency_eV": 4.08, "rms_fermi_velocity_1e5_m_per_s": 3.91, "resistivity_times_mean_free_path_1e-16_ohm_m2": 12.1, "lowest_plasma_frequency_eV": 3.44, "highest_plasma_frequency_eV": 5.11, "resistivity_times_mean_free_path_along_best_axis_1e-16_ohm_m2": 8.03, "resistivity_times_mean_free_path_along_worst_axis_1e-16_ohm_m2": 16.2}, "structure": {"origin_choice": 2, "cell": {"a": 4.674, "c": 6.846}, "sites": [["La", "2c", 0.25, 0.25, 0.3778], ["Sc", "2a", 0.75, 0.25, 0], ["Pt", "2c", 0.25, 0.25, 0.7925]], "relaxed_in": "r²SCAN", "starting_structure": "a calculated one from the Alexandria database"}, "ground_state": {"method": "r²SCAN", "program": "dft", "energy_above_hull_meV_per_atom": 0, "magnetic_order": "none"}, "notes_on_the_results": {"notes": ["The plasma frequency is 3.44 eV in the ab plane and 5.11 along c, with a root mean square of 4.08. On their own k-mesh, these sums have 1.04 states per eV and atom at the Fermi level.", "The resistivity times λ is 16.2 × 10⁻¹⁶ Ω m² in the ab plane and 8.03 along c, with a harmonic mean of 12.1.", "The remaining notes are on the crystal's structure and ground state.", "The crystal's relaxation began in space group C2/m with 6 atoms in the primitive cell, and ended within 0.03 Å of the higher symmetry of space group P4/nmm."]}, "run_times": {"this_property": ["r²SCAN single point with band energies (6 atoms, 300 k-points, bands at 141 k-points): 23 s on 4 vCPUs (AMD EPYC).", "r²SCAN single point with band energies, 2 runs (6 atoms, 300 k-points): 10 s (bands at 372 k-points) and 14 s (bands at 320 k-points) on 16 vCPUs (AMD EPYC).", "BoltzTraP2, band interpolation and Boltzmann transport, 2 runs (6 atoms, 6 bands): 3 s (141 irreducible k-points) and 3 s (372 irreducible k-points) on 4 vCPUs (Intel Xeon).", "Together these used 8.3 vCPU-minutes."]}}